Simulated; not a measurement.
{"formula": "Y2MgRu5Si2", "space_group": "P4/mbm", "property": "orbital make-up of the electronic states", "method": {"name": "r²SCAN, with Löwdin's projections of the states", "program": "our DFT code", "known_error": "In our tests on 61 crystals, our DFT code and VASP agreed within 0.05 eV on a centre and 1 point on a share nine times in ten, but another choice of orbitals often changes a share by 10 to 60% of itself, and typically moves a centre by 0.1 eV, or by 0.3 for an early metal's d and 0.7 for a metal's p."}, "notes": ["Our DFT code projects the states on free atoms' orbitals, made orthogonal by Löwdin's method, and our own script averages over energy, so counts and shares are approximate.", "A shell's centre is the mean energy of the middle 80% of its filled states, over all its element's atoms, and its marks are the means around their 10% and 90% points. Its count includes its share of the bonds, so a formally empty shell has one too.", "Energies are from the Fermi level, and states are counted down to −12 eV, or −17 for Y 4d and Si 3p. A shell may have gaps between its marks, so its centre is a mean and needn't be a level. Weight in a distant band can pull a mark far out, and the centre too.", "Densities of states are of both spins, and are converged to about 5%, except beside narrow peaks and in dips. Those at the Fermi level are averaged over about 0.1 eV, so beside a steep edge they take in its tail.", "The rest of the states lies in shells that aren't named, such as most elements' outer s, or in no orbital, as between the atoms. Most metals' empty p shells aren't projected on, so their neighbours' counts and shares take in part of that weight.", "The d shell of Y is wide enough to take in part of the neighbours' states, so its weight in the filled states and at the Fermi level can be too high."], "values": {"filled_shells": {"Y 4d": {"electrons_per_atom": 2.1, "centre_eV": -2.27, "lower_mark_eV": -5.6, "upper_mark_eV": -0.5}, "Ru 4d": {"electrons_per_atom": 7.6, "centre_eV": -1.91, "lower_mark_eV": -4.2, "upper_mark_eV": -0.4}, "Si 3p": {"electrons_per_atom": 2.6, "centre_eV": -3.87, "lower_mark_eV": -5.4, "upper_mark_eV": -1.3}}, "states_at_the_fermi_level_per_eV_per_atom": 0.82, "mean_states_per_eV_per_atom_in_ranges_from_the_fermi_level": {"−1.5 to 0 eV": 1.28, "−0.3 to 0 eV": 1.0, "0 to 0.3 eV": 0.49, "0 to 1.5 eV": 0.33}, "shares_at_the_fermi_level_percent": {"Ru 4d": 73, "Y 4d": 9, "Si 3p": 5, "the rest": 13}, "states_at_the_fermi_level_per_eV_per_atom_of_its_element": {"Y 4d": 0.37, "Ru 4d": 1.2, "Si 3p": 0.21}}, "structure": {"cell": {"a": 9.953, "c": 3.279}, "sites": [["Y", "4g", 0.1728, 0.6728, 0], ["Mg", "2a", 0, 0, 0], ["Ru", "2c", 0, 0.5, 0.5], ["Ru", "8j", 0.0696, 0.2127, 0.5], ["Si", "4g", 0.3728, 0.8728, 0]], "relaxed_in": "r²SCAN", "starting_structure": "a calculated one from the Alexandria database"}, "ground_state": {"method": "r²SCAN", "program": "our DFT code", "energy_above_hull_meV_per_atom": 71, "magnetic_order": "none"}, "notes_on_the_results": {"notes": ["Within 1.5 eV of the Fermi level the density of states, per eV and atom and averaged over about 0.1 eV, is highest (1.62) at −0.85 eV. It stays above half of that from −2.98 to +0.03 eV, which reaches beyond those 1.5 eV. Within 1.5 eV of the Fermi level it is lowest (0.15) at +1.20 eV."]}, "run_times": {"this_property": ["Our DFT code, r²SCAN single point with density of states (20 atoms, 176 k-points, 980-point k-mesh for the density of states): 36 s on 16 vCPUs (Intel Xeon)."]}}